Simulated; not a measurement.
{"formula": "VW2Al8", "space_group": "C2/m", "property": "relaxed structure and formation energy", "method": {"name": "r²SCAN", "program": "our DFT code", "known_error": "On magnetic metals in our tests, it missed measured formation enthalpies by 0.08 eV per atom and volumes by 2% on average. Its competing phases and elements may have used any of our builds. Put on one zero, their energies agreed within 0.13 meV per atom in nine of ten, but about one magnetic run in fifty ended in another state."}, "notes": ["A learned potential took the relaxation's first steps, and DFT finished it. No distortion of lower symmetry was looked for, except any that an order of spins or orbitals brings, so the crystal may be unstable against one.", "The values with spin–orbit coupling rest on a further run, with no atom moved and the spins started along c. All the others leave it out. In our tests on six compounds, our DFT code and VASP differed by 0.01 eV per atom on average in the coupling's effect on the formation energy.", "The hull is built from a list of measured and predicted phases of these elements, in the same method. Most of those were relaxed by a learned potential and then loosely by DFT, which in a few left the potential's cell as it was.", "In our tests the cohesive energies of 22 transition metals missed by 0.4 eV per atom on average, and a compound carries its elements' errors in proportion.", "The states at the Fermi level are averaged over about 0.1 eV.", "A label such as Al1 counts that element's sites, in the structure's order.", "The formation energy is relative to bcc V, bcc W and fcc Al.", "Our list of phases has no other structure of this formula, so none was compared."], "caution": "Some of these results are doubtful; see the notes after them.", "values": {"formation_energy_eV_per_atom": -0.228, "energy_above_hull_meV_per_atom": 19, "cohesive_energy_eV_per_atom": 4.71, "band_gap_eV": 0.0, "states_at_fermi_level_per_eV_per_atom": 0.36, "unenhanced_sommerfeld_coefficient_mJ_per_K2_per_mol_of_atoms": 0.84, "density_g_per_cm3": 6.49, "volume_Å3_per_atom": 14.77, "magnetic_order": "ferromagnetic", "kind_of_order_is_decided_in_this_method": true, "net_moment_μB_per_formula_unit": 0.88, "formation_energy_with_spin_orbit_eV_per_atom": -0.218, "band_gap_with_spin_orbit_eV": 0.0, "states_at_fermi_level_with_spin_orbit_per_eV_per_atom": 0.4, "dimensions_of_bonding": 3, "is_polar": false, "nearest_neighbours_Å": {"W–Al": 2.6, "V–Al": 2.61, "Al–Al": 2.64}, "neighbours": {"V": "12 Al at 2.61 to 2.90 Å [cuboctahedron]", "W": "11 Al at 2.60 to 2.93 Å and 1 W at 3.18 Å", "Al1": "8 Al at 2.67 to 2.86 Å, 3 W (2 at 2.71 and 1 at 2.78 Å) and 1 V at 2.90 Å [cuboctahedron]", "Al2": "8 Al at 2.64 to 2.82 Å, 1 W at 2.76 Å and 3 V (2 at 2.77 and 1 at 2.81 Å) [cuboctahedron]", "Al3": "7 Al at 2.69 to 2.93 Å and 5 W (2 at 2.76, 2 at 2.80 and 1 at 2.93 Å) [cuboctahedron]", "Al4": "2 W at 2.60 Å, 2 V at 2.61 Å and 8 Al at 2.76 to 2.93 Å [cuboctahedron]"}, "shortest_distances_of_other_pairs_Å": {"V–V": 3.65, "V–W": 3.71}, "lowest_mixture_of_other_formulas": [{"formula": "W3Al8", "space_group": "C2/m", "share_of_atoms": 0.619, "formation_energy_eV_per_atom": -0.2, "structure_is_by_analogy": true}, {"formula": "VAl3", "space_group": "I4/mmm", "share_of_atoms": 0.364, "formation_energy_eV_per_atom": -0.336, "structure_is_from": "the Materials Project"}, {"formula": "W3Al", "space_group": "Pm-3n", "share_of_atoms": 0.017, "formation_energy_eV_per_atom": -0.082, "structure_is_by_analogy": true}], "energy_above_that_mixture_meV_per_atom": 19}, "structure": {"cell": {"a": 9.124, "b": 3.654, "c": 9.944, "beta": 101.54}, "sites": [["V", "2a", 0, 0, 0], ["W", "4i", 0.0928, 0, 0.6535], ["Al", "4i", 0.1858, 0, 0.2735], ["Al", "4i", 0.2735, 0, 0.9111], ["Al", "4i", 0.3675, 0, 0.5435], ["Al", "4i", 0.4576, 0, 0.1754]], "relaxed_in": "r²SCAN", "before_relaxation": {"source": "a guess, made by putting other elements into another crystal's structure, and relaxing or resizing it with learned potentials", "space_group": "C2/m", "cell": {"a": 9.097, "b": 3.654, "c": 9.923, "beta": 101.2}, "sites": [["V", "2a", 0, 0, 0], ["W", "4i", 0.0936, 0, 0.6552], ["Al", "4i", 0.1853, 0, 0.2741], ["Al", "4i", 0.2731, 0, 0.9107], ["Al", "4i", 0.3667, 0, 0.5431], ["Al", "4i", 0.4583, 0, 0.175]]}}, "notes_on_the_results": {"notes": ["The relaxed crystal is itself among the listed phases, one built by analogy with a form of W₂MoAl₈.", "DFT often gives a metal weak moments that the real one lacks, so this one's may not be real."]}, "run_times": {"relaxation_and_ground_state": ["The learned potential PET-OMat, first guess at the structure, which DFT may not use (11 atoms): 9 s on 4 vCPUs (AMD EPYC).", "Our DFT code, r²SCAN single point, 2 runs (11 atoms): 8 s (200 k-points, light settings) and 10 s (60 k-points, spin-polarised) on 4 vCPUs (AMD EPYC).", "Our DFT code, r²SCAN single point, 12 runs: from 6 s (11 atoms, 200 k-points, spin-polarised, light settings) to 27 s (22 atoms, 100 k-points, spin-polarised, light settings) on 16 vCPUs (AMD EPYC), summing to 2.5 min.", "Our DFT code, r²SCAN relaxation, 4 runs: from 14 s (11 atoms, 240 k-points, 6 steps) to 28 s (22 atoms, 120 k-points, spin-polarised, 5 steps) on 16 vCPUs (AMD EPYC), summing to 81 s.", "Our DFT code, r²SCAN single point, 5 runs (spin-polarised, light settings): from 74 s (22 atoms, 120 k-points) to 3.5 min (44 atoms, 60 k-points) on 16 vCPUs, summing to 12 min.", "Our DFT code, r²SCAN single point with band energies (11 atoms, 540 k-points, bands at 390 k-points, spin-polarised): 22 s on 16 vCPUs (AMD EPYC).", "Our DFT code, r²SCAN single point with density of states (11 atoms, 128 k-points, 1,024-point k-mesh for the density of states, spin-polarised): 15 s on 16 vCPUs (AMD EPYC).", "Our DFT code, r²SCAN+SOC single point with density of states (11 atoms, 128 k-points, 1,024-point k-mesh for the density of states): 48 s on 16 vCPUs (AMD EPYC).", "Together these used 4.7 vCPU-hours."]}}